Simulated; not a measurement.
{"title": "Selective deposition: H₂ [hydrogen] on what Ru(dmpd)₂ [bis(2,4-dimethylpentadienyl)ruthenium] leaves on methylated amorphous SiO₂ (a model of SiOCH), with 2.8 Si–CH₃ and 1.4 OH per nm²", "notation": "A star marks what is bound to the surface. dmpd is 2,4-dimethylpentadienyl. Where an atom is called the face's, it may be the fragment's.", "series": [{"series": "Selective deposition: H₂ [hydrogen] on what Ru(dmpd)₂ [bis(2,4-dimethylpentadienyl)ruthenium] leaves on each surface", "what_changes": "the surface"}, {"series": "Selective deposition: H₂ [hydrogen] on what each precursor leaves on methylated amorphous SiO₂ (a model of SiOCH), with 2.8 Si–CH₃ and 1.4 OH per nm²", "what_changes": "the precursor"}, {"series": "Selective deposition: each co-reactant on what Ru(dmpd)₂ [bis(2,4-dimethylpentadienyl)ruthenium] leaves on methylated amorphous SiO₂ (a model of SiOCH), with 2.8 Si–CH₃ and 1.4 OH per nm²", "what_changes": "the co-reactant"}], "method": {"slab": "The slab was cut from a glass that the learned potential PET-MAD-S 1.6 quenched from the melt, and that r²SCAN+rVV10 relaxed to zero stress. Its lower part is held, and the cut bonds there are capped with H or OH. That potential chose which silanols to condense, and CH₃ then took the place of four of the six OH that were left. One OH lies in the open, and the other is sheltered, on a Si that also bears a CH₃. r²SCAN+rVV10 relaxed that, and found none of a learned potential's annealed forms lower. It carries the product of the fastest first reaction that was found, O–H* + Ru(dmpd)₂ → O–Ru(dmpd)* + Hdmpd. For this record DFT relaxed all but the 34 held atoms of the slab's 127 (RuSi₂₉C₁₁H₃₀O₅₆), in a periodic cell of 12.05 by 12.04 Å at 91° (1.45 nm²) that is 30 Å high.", "dft": "Plane-wave PAW DFT, with a cutoff of 540 eV (around which the plane waves fade out), the Γ point alone, Gaussian smearing of 0.01 eV and a dipole correction. Each gas is one molecule in a box, at the same cutoff. Structures were converged on r²SCAN+rVV10's own forces, to 0.03 eV/Å unless a doubt says otherwise, by our optimiser, in which a learned potential only chooses the next point. Each energy is then a single point with a search for lower electronic states, magnetic ones included. The values in HSE06-D3(BJ), optB88-vdW, rev-vdW-DF2 and ωB97M-V are such single points on r²SCAN+rVV10's structures, and not those methods' own minima or saddles.", "search_for_poses": "The bound state is the lowest unreacted one that the searches for reactions met, so only places near the reacting sites were tried.", "search_for_reactions": "The sorts of reaction were chosen by rule, from the molecule's groups and the face's sites. Each was searched with the potential PET-MAD (PET-MAD-S 1.6, learned from r²SCAN without spin), with D3(BJ) added, from many docked starts at a few sites of each kind, by climbing from half-made bonds and by driving them. A second search with a learned potential proposed further paths. DFT followed the likeliest paths of the likeliest sorts, going by their tops and by how firmly their products are held. A product is its own path's, and a lower one may lie at another site. A saddle has a negative curvature in DFT, and was followed down on both sides. No barrier was searched for between the gas, the bound state and a path's own start. A lower path, or another reaction altogether, may exist.", "warnings": "The optimiser's points go through the program's interface for dynamics, which can warn of a trajectory's energy whenever the search jumps to an unrelated structure. A real change of electronic state at a given structure shows against its single point, and is then listed as a doubt.", "states": "All of these are r²SCAN+rVV10's, unless a key names another method. An atom's number is its place in the cell, and a bonded neighbour is any atom within about 1.3 times the sum of the covalent radii, which at a saddle can be a mere contact. Energies count from the surface before the step, with any arriving gas far away. An imaginary wavenumber is from DFT's curvature along a direction that the optimiser's model gave, so its size is a lower limit. Atoms' moments are Hirshfeld's. A slab's gap and edges are those of the whole thin slab at its k-points, surface states and underside included, so they aren't the material's own. Where a molecule has no bound empty level, its LUMO is a state of its box. The dipole is the whole cell's, and is positive where its positive end is on top. Lists of vibrations hold the other atoms still, and so can give a smaller imaginary one. Positions are those of the molecule and the atoms that hold it, with the vacuum along +z."}, "known_errors": ["This method's transition states missed our check against measurements: r²SCAN+rVV10 put 18 of 19, mostly of small molecules on silicon and metals, lower against the gas than experiments do, and was off by 0.38 eV on average (76% of their mean size, or 3.7 decades in a rate at 250 °C), and rev-vdW-DF2 by 0.30 eV (59%). A second check judged r²SCAN+rVV10's mean errors by pass marks that we fixed beforehand. Its measurements are mostly of small molecules, and its desorptions mostly of weakly bound ones, near 200 K. The 55 free-energy barriers to desorption from metals were 22% off, mostly too high, which passes, but is no better than guessing one value for all (rev-vdW-DF2 was 30% off, mostly too low, and misses). Without Au and Ag r²SCAN+rVV10's error is 32%, which would miss. The 31 on bare oxides and graphite were 18% off, which passes (rev-vdW-DF2 was 29% off, and misses). The 20 prefactors of desorption were 1.5 decades off, mostly too high, which only just passes, but is no better than guessing one value for all. The 16 free-energy barriers to a first reaction on metals were 26% off, mostly too low, which misses (rev-vdW-DF2 was 26% off, mostly too low, and misses). The 14 free-energy barriers to a layer's decomposition on metals were 51% off, mostly too high, which misses, and is no better than guessing one value for all (rev-vdW-DF2 was 50% off, and misses). The worst was four times too high, in a perfect layer that left its fragments no free site, and 3 more layers gave no value. The 10 chances that a precursor reacts at a collision were 4.2 decades off, too high in 8, which misses, and is no better than guessing one value for all (rev-vdW-DF2 was 4.0 decades off, too high in 8, and misses). About half of those references are our estimates from the dose that saturates a face, whereas the calculation is for its best site. The 12 chances that H₂ or CH₄ reacts at a collision with a metal were 1.6 decades off, too high in 12, which passes (rev-vdW-DF2 was 1.0 decades off, too high in 10, and passes). The 43 full layers' densities were 27% off, which misses. On metals the outcome was right for 42 of 43 molecules that react on heating, and 18 of 27 that leave whole, which misses. Another 5 of its slowest cases hadn't ended. No rate was checked for a precursor of Mo, Ru or Hf, on a native oxide, or for any precursor on a layer.", "In r²SCAN+rVV10, 39 bound states moved by 0.02 eV on average (1% of the binding), and by 0.2 eV at most. The tops of 34 fastest reactions moved by 0.11 eV (11% of the barrier): four were lower by 0.1 to 0.5 eV, and three were higher, the worst by 0.8 and 1.2 eV. Once a slower reaction's top fell by 0.5 eV, which made it the fastest. Both searches share their potentials and their rules for sites, so they can miss the same path.", "Outside the rates, energies are electronic ones, extrapolated to no smearing, with no zero-point, thermal or entropy terms and no spin–orbit coupling. They hold for this slab and coverage, and the slab's size wasn't varied for this case.", "The face is one ideal slab, without steps, defects or impurities other than any that its description names, and it carries one such molecule in each cell.", "These are calculated steps on ideal slabs, and no forecast of whether or where a film grows, even where the methods agree. A rule that we built on such steps called 22 of 50 published cases of selective deposition rightly (44%), where always saying “no selectivity” gets 25.", "The SiOCH slab may not be in its lowest form. "], "doubts": ["This is one patch of 1.5 nm² of one glass, whose sites differ from each other and from other patches'. It has strained small rings, and hollows about 5 Å deep. Its methyls are all on top, where a real low-k film also has them inside, and often pores.", "The fragment is taken as given. By r²SCAN+rVV10 at 250 °C and 10 Pa it forms at 10^-5.3 s⁻¹ for each site. That first reaction has doubts of its own."], "binding": {"value": {"quantity": "adsorption energy, which is negative where it binds. With its sign turned it's the barrier to desorption, if none lies in the way of adsorption", "eV": {"r²SCAN+rVV10": -0.54, "HSE06-D3(BJ)": -0.54, "optB88-vdW": -0.51, "rev-vdW-DF2": -0.43, "ωB97M-V": -0.59}, "agreement": "The slab's 5 methods with dispersion agree on the sign, and span 0.16 eV, or 30% of r²SCAN+rVV10's value."}, "held_by": "2 bonds between its H and the face's Ru", "shortest_distances_Å": {"its H to the face's Ru": 1.77}, "its_most_stretched_bond": "H–H, by 13%", "states": {"the surface alone": {"bonded_neighbours_Å": {"Ru109": "O106 1.93, C116 2.05, C110 2.06, C114 2.12, C111 2.12, C113 2.19"}, "bader_charges_e": {"Ru109": 0.85}, "gap_eV": {"r²SCAN+rVV10": 2.27, "HSE06-D3(BJ)": 3.66}, "band_edges_from_the_vacuum_eV": {"r²SCAN+rVV10": {"highest_filled": -4.3, "lowest_empty": -2.03}, "HSE06-D3(BJ)": {"highest_filled": -5.14, "lowest_empty": -1.48}}, "dipole_e_Å": 0.38}, "the free molecule": {"bonded_neighbours_Å": {"H128": "H129 0.74", "H129": "H128 0.74"}, "bader_charges_e": {"H128": 0.0, "H129": 0.0}, "homo_lumo_gap_eV": {"r²SCAN+rVV10": 10.91, "HSE06-D3(BJ)": 11.49}}, "the bound molecule": {"bonded_neighbours_Å": {"Ru109": "H129 1.77, H128 1.78, O106 1.98, C110 2.12, C114 2.13, C116 2.15, C113 2.16, C111 2.17", "H128": "H129 0.84, Ru109 1.78", "H129": "H128 0.84, Ru109 1.77"}, "bader_charges_e": {"Ru109": 0.87, "H128": -0.02, "H129": 0.01, "sum over the atoms from the gas": -0.02}, "gap_eV": {"r²SCAN+rVV10": 2.22, "HSE06-D3(BJ)": 3.57}, "dipole_e_Å": 0.15}}, "vibrations": {"method": "r²SCAN+rVV10, harmonic, with imaginary wavenumbers written as negative", "moving_atoms": "H2", "zero_point_energy_less_the_reactants_eV": 0.16, "wavenumbers_per_cm": [3083, 1604, 972, 604, 473, 281]}, "positions_Å": "Ru109 13.02 1.65 16.27; H128 13.27 2.38 14.67; H129 12.66 2.84 15.01"}, "reactions": [{"sort": "transfer of its hydrogen to the fragment's dmpd", "equation": "Ru(dmpd)* + H₂ → RuH* + Hdmpd", "reacting_bonds": {"where_the_path's_search_began": "at the grafted Ru, with the molecule's hydrogen going straight to the dmpd", "bonds_to_form": ["H129–C110", "Ru109–H128"], "bonds_to_break": ["H128–H129"], "bonds_free_to_break_or_stay": ["Ru109–C110", "Ru109–C111", "Ru109–C113", "Ru109–C114", "Ru109–C116"]}, "outcome": "One saddle was found on the path. The product has a lower form, which a learned potential found and DFT relaxed, and the way to it wasn't calculated.", "doubts": ["Some of these results are doubtful; see the notes after them."], "values": [{"quantity": "barrier, from the bound molecule to the highest saddle", "eV": {"r²SCAN+rVV10": 0.27, "HSE06-D3(BJ)": 0.35, "optB88-vdW": 0.32, "rev-vdW-DF2": 0.28, "ωB97M-V": 0.43}, "agreement": "The slab's 5 methods with dispersion span 0.16 eV, or 59% of r²SCAN+rVV10's value."}, {"quantity": "energy of the highest saddle, from the reactants apart", "eV": {"r²SCAN+rVV10": -0.27, "HSE06-D3(BJ)": -0.19, "optB88-vdW": -0.18, "rev-vdW-DF2": -0.16, "ωB97M-V": -0.16}, "agreement": "The slab's 5 methods with dispersion agree on the sign, and span 0.11 eV, or 41% of r²SCAN+rVV10's value."}, {"quantity": "reaction energy with all the products on the surface, from the reactants apart", "eV": {"r²SCAN+rVV10": -0.44, "HSE06-D3(BJ)": -0.4, "optB88-vdW": -0.34, "rev-vdW-DF2": -0.29, "ωB97M-V": -0.38}, "agreement": "The slab's 5 methods with dispersion agree on the sign, and span 0.15 eV, or 34% of r²SCAN+rVV10's value."}, {"quantity": "reaction energy with the by-product in the gas, from the reactants apart", "eV": {"r²SCAN+rVV10": 3.08, "HSE06-D3(BJ)": 2.78, "optB88-vdW": 3.27, "rev-vdW-DF2": 3.36, "ωB97M-V": 2.69}, "agreement": "The slab's 5 methods with dispersion agree on the sign, and span 0.67 eV, or 22% of r²SCAN+rVV10's value."}, {"quantity": "the same, with the product in its settled form", "eV": {"r²SCAN+rVV10": 2.6, "HSE06-D3(BJ)": 2.42, "optB88-vdW": 2.89, "rev-vdW-DF2": 2.95, "ωB97M-V": 2.24}, "agreement": "The slab's 5 methods with dispersion agree on the sign, and span 0.71 eV, or 27% of r²SCAN+rVV10's value."}, {"quantity": "desorption energy of the by-product, which includes the surface's relaxation afterwards, with no barrier searched for", "eV": {"r²SCAN+rVV10": 3.53, "HSE06-D3(BJ)": 3.19, "optB88-vdW": 3.61, "rev-vdW-DF2": 3.65, "ωB97M-V": 3.07}, "agreement": "The slab's 5 methods with dispersion agree on the sign, and span 0.58 eV, or 16% of r²SCAN+rVV10's value."}], "states": [{"state": "the path's start", "is": "a minimum", "energy_eV": -0.42, "lengths_Å": {"H129–C110": 2.41, "Ru109–H128": 1.71, "H128–H129": 0.91, "Ru109–C110": 2.17, "Ru109–C111": 2.11, "Ru109–C113": 2.19, "Ru109–C114": 2.17, "Ru109–C116": 2.05}, "other_bonds_since_the_reactants": "Ru109–H129 formed"}, {"state": "the saddle", "is": "a saddle", "energy_eV": -0.27, "lengths_Å": {"H129–C110": 1.72, "Ru109–H128": 1.61, "H128–H129": 1.56, "Ru109–C110": 2.2, "Ru109–C111": 2.1, "Ru109–C113": 2.28, "Ru109–C114": 2.26, "Ru109–C116": 2.05}, "angles_deg": {"H128–H129–C110": 129, "Ru109–C110–H129": 45, "H129–H128–Ru109": 59, "C110–Ru109–H128": 101, "C111–Ru109–H128": 128, "C113–Ru109–H128": 166, "C114–Ru109–H128": 156, "C116–Ru109–H128": 119}, "imaginary_wavenumber_per_cm": 514, "bonded_neighbours_Å": {"Ru109": "H129 1.57, H128 1.61, O106 2.01, C116 2.05, C111 2.10, C110 2.20, C114 2.26, C113 2.28", "C110": "H117 1.08, H118 1.08, C111 1.42, Ru109 2.20", "C111": "C110 1.42, C113 1.45, C112 1.50, Ru109 2.10", "C113": "H122 1.09, C114 1.40, C111 1.45, Ru109 2.28", "C114": "C113 1.40, C116 1.46, C115 1.50, Ru109 2.26", "C116": "H126 1.09, H127 1.09, C114 1.46, Ru109 2.05", "H128": "Ru109 1.61", "H129": "Ru109 1.57"}, "bader_charges_e": {"Ru109": 0.86, "C110": -0.09, "C111": -0.09, "C113": -0.1, "C114": -0.05, "C116": -0.07, "H128": -0.19, "H129": 0.05}, "gap_eV": {"r²SCAN+rVV10": 2.43, "HSE06-D3(BJ)": 3.76}, "dipole_e_Å": 0.32}, {"state": "the path's end", "is": "a minimum", "energy_eV": -0.44, "lengths_Å": {"H129–C110": 1.22, "Ru109–H128": 1.61, "H128–H129": 1.96, "Ru109–C110": 2.27, "Ru109–C111": 2.06, "Ru109–C113": 2.29, "Ru109–C114": 2.27, "Ru109–C116": 2.04}, "bonded_neighbours_Å": {"Ru109": "H128 1.61, H129 1.74, O106 1.97, C116 2.04, C111 2.06, C110 2.27, C114 2.27, C113 2.29", "C110": "H117 1.09, H118 1.09, H129 1.22, C111 1.47, Ru109 2.27", "C111": "C113 1.45, C110 1.47, C112 1.50, Ru109 2.06", "C113": "H122 1.09, C114 1.39, C111 1.45, Ru109 2.29", "C114": "C113 1.39, C116 1.46, C115 1.50, Ru109 2.27", "C116": "H126 1.09, H127 1.09, C114 1.46, Ru109 2.04", "H128": "Ru109 1.61", "H129": "C110 1.22, Ru109 1.74"}, "bader_charges_e": {"Ru109": 0.89, "C110": -0.06, "C111": -0.09, "C113": -0.09, "C114": -0.05, "C116": -0.09, "H128": -0.24, "H129": 0.03}, "gap_eV": {"r²SCAN+rVV10": 2.53, "HSE06-D3(BJ)": 3.83}, "dipole_e_Å": 0.31, "other_bonds_since_the_reactants": "Ru109–H129 formed"}, {"state": "the surface after the step", "is": "a minimum", "lengths_Å": {"Ru109–H128": 1.56}, "bonded_neighbours_Å": {"Ru109": "H128 1.56, O106 1.89", "H128": "Ru109 1.56"}, "bader_charges_e": {"Ru109": 0.68, "H128": -0.14}, "moments_muB": {"cell": 2.0, "Ru109": 1.88}, "gap_eV": {"r²SCAN+rVV10": 1.33, "HSE06-D3(BJ)": 2.83}, "band_edges_from_the_vacuum_eV": {"r²SCAN+rVV10": {"highest_filled": -4.8, "lowest_empty": -3.47}, "HSE06-D3(BJ)": {"highest_filled": -5.59, "lowest_empty": -2.76}}, "dipole_e_Å": 0.06}, {"state": "the leaving gas", "is": "a molecule of C₇H₁₂", "lengths_Å": {"H129–C110": 1.09}, "bonded_neighbours_Å": {"C110": "H129 1.09, H118 1.09, H117 1.10, C111 1.50", "C111": "C113 1.34, C110 1.50, C112 1.50", "C113": "H122 1.09, C111 1.34, C114 1.46", "C114": "C116 1.34, C113 1.46, C115 1.50", "C116": "H127 1.08, H126 1.08, C114 1.34", "H129": "C110 1.09"}, "bader_charges_e": {"C110": 0.03, "C111": -0.01, "C113": -0.04, "C114": -0.01, "C116": -0.05, "H129": 0.02}, "homo_lumo_gap_eV": {"r²SCAN+rVV10": 4.32, "HSE06-D3(BJ)": 5.12}}, {"state": "the settled product", "bonded_neighbours_Å": {"Ru109": "H128 1.56, O106 1.97, O73 2.35", "H128": "Ru109 1.56"}, "bader_charges_e": {"Ru109": 0.74, "H128": -0.15}, "moments_muB": {"cell": 2.0, "Ru109": 1.84}, "gap_eV": {"r²SCAN+rVV10": 1.36, "HSE06-D3(BJ)": 2.9}, "dipole_e_Å": -0.36}], "vibrations_at_its_top": {"method": "r²SCAN+rVV10, harmonic, with imaginary wavenumbers written as negative", "moving_atoms": "C7H13", "zero_point_energy_less_the_reactants_eV": 0.13, "wavenumbers_per_cm": [3195, 3151, 3143, 3114, 3109, 3104, 3077, 3069, 3066, 3010, 2998, 2210, 2055, 1535, 1514, 1490, 1484, 1472, 1468, 1460, 1399, 1390, 1384, 1375, 1296, 1199, 1087, 1075, 1052, 1043, 1032, 1023, 1006, 984, 937, 920, 876, 864, 824, 800, 639, 608, 578, 554, 538, 470, 431, 426, 379, 320, 301, 221, 180, 167, 156, 143, 81, 58, 42, -517]}, "positions_Å": {"the saddle": "Ru109 13.01 0.69 16.42; C110 15.09 0.60 17.12; C111 14.61 1.93 16.96; C112 15.22 2.85 15.94; C113 13.53 2.44 17.77; C114 12.54 1.68 18.39; C115 11.25 2.32 18.77; C116 12.61 0.22 18.38; H117 15.88 0.30 16.44; H118 15.16 0.15 18.10; H119 15.80 2.28 15.21; H120 15.90 3.55 16.44; H121 14.47 3.44 15.42; H122 13.29 3.50 17.64; H123 10.98 2.07 19.80; H124 10.46 1.95 18.11; H125 11.29 3.41 18.67; H126 13.41 -0.30 18.89; H127 11.64 -0.27 18.52; H128 13.00 -0.49 15.32; H129 13.95 -0.56 16.56", "the surface after the step": "O106 11.06 0.98 15.92; Ru109 12.94 1.00 16.13; H128 13.32 -0.16 15.16"}, "notes_on_the_results": {"doubts": ["The total spin changes between the path's end and the products apart. The crossing between the spin states wasn't calculated, and may lie higher or slow the step."]}}, {"sort": "scission of its H–H bond across the fragment's bond to the face", "equation": "Ru(dmpd)* + H₂ → RuH(dmpd)* + H*, with that H on an atom that held the fragment", "reacting_bonds": {"where_the_path's_search_began": "with its hydrogen going to an O atom bonded to one Ru and one Si", "bonds_to_form": ["H129–O106", "Ru109–H128"], "bonds_to_break": ["H128–H129"], "bonds_free_to_break_or_stay": ["Ru109–O106"]}, "outcome": "One saddle was found on the path.", "values": [{"quantity": "barrier, from the bound molecule to the highest saddle", "eV": {"r²SCAN+rVV10": 1.01, "HSE06-D3(BJ)": 0.98, "optB88-vdW": 1.13, "rev-vdW-DF2": 1.01, "ωB97M-V": 1.08}, "agreement": "The slab's 5 methods with dispersion span 0.15 eV, or 15% of r²SCAN+rVV10's value."}, {"quantity": "energy of the highest saddle, from the reactants apart", "eV": {"r²SCAN+rVV10": 0.47, "HSE06-D3(BJ)": 0.44, "optB88-vdW": 0.62, "rev-vdW-DF2": 0.57, "ωB97M-V": 0.49}, "agreement": "The slab's 5 methods with dispersion agree on the sign, and span 0.18 eV, or 38% of r²SCAN+rVV10's value."}, {"quantity": "reaction energy with all the products on the surface, from the reactants apart", "eV": {"r²SCAN+rVV10": 0.37, "HSE06-D3(BJ)": 0.31, "optB88-vdW": 0.53, "rev-vdW-DF2": 0.51, "ωB97M-V": 0.24}, "agreement": "The slab's 5 methods with dispersion agree on the sign, and span 0.29 eV, or 78% of r²SCAN+rVV10's value."}], "states": [{"state": "the saddle", "is": "a saddle", "energy_eV": 0.47, "lengths_Å": {"H129–O106": 1.18, "Ru109–H128": 1.77, "H128–H129": 1.12, "Ru109–O106": 2.15}, "angles_deg": {"H128–H129–O106": 152, "Ru109–O106–H129": 61, "H129–H128–Ru109": 78, "O106–Ru109–H128": 69}, "imaginary_wavenumber_per_cm": 963, "bonded_neighbours_Å": {"O106": "H129 1.18, Si71 1.61, Ru109 2.15", "Ru109": "H128 1.77, H129 1.88, C116 2.07, C114 2.11, C111 2.13, C113 2.14, C110 2.19, O106 2.15", "H128": "Ru109 1.77", "H129": "O106 1.18, Ru109 1.88"}, "bader_charges_e": {"O106": -1.44, "Ru109": 0.76, "H128": -0.36, "H129": 0.47, "sum over the atoms from the gas": 0.1}, "gap_eV": {"r²SCAN+rVV10": 2.45, "HSE06-D3(BJ)": 3.69}, "dipole_e_Å": 0.12}, {"state": "the path's end", "is": "a minimum", "energy_eV": 0.37, "lengths_Å": {"H129–O106": 0.97, "Ru109–H128": 1.67, "H128–H129": 2.01, "Ru109–O106": 2.19}, "bonded_neighbours_Å": {"O106": "H129 0.97, Si71 1.65, Ru109 2.19", "Ru109": "H128 1.67, C116 2.07, C114 2.10, C113 2.12, C111 2.15, C110 2.26, O106 2.19", "H128": "Ru109 1.67", "H129": "O106 0.97"}, "bader_charges_e": {"O106": -1.43, "Ru109": 0.7, "H128": -0.38, "H129": 0.63, "sum over the atoms from the gas": 0.26}, "gap_eV": {"r²SCAN+rVV10": 2.4, "HSE06-D3(BJ)": 3.57}, "dipole_e_Å": -0.38}]}], "rates": {"about": "Rates are by transition-state theory, from each named method's energies on r²SCAN+rVV10's structures, with a value for each temperature. The spread is the range of the methods' logarithms. rev-vdW-DF2 and optB88-vdW are close kin, so their agreement shows little. Gases are ideal, with their translation, rigid rotation, symmetry number and spin. Calculated vibrations are r²SCAN+rVV10's harmonic ones, of the whole molecule and of the surface's light atoms that it engages. A small imaginary one counts as real, and any under 50 cm⁻¹ is raised to that. Every site is taken to cover 0.2 nm², to match the calculated one, to ignore its neighbours and to trap each molecule that strikes it while it's empty. Desorption follows from that by detailed balance. “At once” marks a constant over kT/h, about 10¹³ s⁻¹, where this theory fails and no spread is given. A reaction's rate is how fast an unreacted site is converted for good, if that were its only reaction. A product can fall back until its by-product leaves, or until a further step uses it up, which is assumed to take a second. Only the time that a site spends unreacted is counted, so a rate can exceed that step's. The rate includes the wait for a molecule, so it can't exceed the collisions, and methods that all reach that limit may still differ on the barrier. Tunnelling, other conformers and a weakly bound molecule's free gliding are left out, so the spread isn't the whole error. These are single steps on an ideal face, and not rates of growth.", "celsius": [150, 250, 350, 450], "gas_pressure_Pa": 10, "log10_collisions_with_a_site_per_second": [5.3, 5.2, 5.2, 5.1], "the_whole_molecule": {"vibrations": "calculated", "entropy_of_adsorption_J_per_mol_K_at_250_C_and_1_bar": -122, "desorption": {"log10_prefactor_per_second_at_250_C": 15.3, "arrhenius_activation_energy_eV_at_250_C": {"r²SCAN+rVV10": 0.44, "rev-vdW-DF2": 0.33, "optB88-vdW": 0.4, "HSE06-D3(BJ)": 0.44, "ωB97M-V": 0.48}, "log10_rate_constant_per_second": {"r²SCAN+rVV10": [10.2, 11.2, 11.8, 12.3], "rev-vdW-DF2": [11.4, 12.2, 12.7, 13.0], "optB88-vdW": [10.6, 11.5, 12.1, 12.5], "HSE06-D3(BJ)": [10.1, 11.1, 11.8, 12.3], "ωB97M-V": [9.6, 10.7, 11.4, 12.0], "spread": [1.8, 1.5, 1.3, 1.0]}}, "log10_share_of_sites_taken_if_it_did_not_react": {"r²SCAN+rVV10": [-4.9, -5.9, -6.6, -7.2], "rev-vdW-DF2": [-6.2, -7.0, -7.5, -7.9], "optB88-vdW": [-5.3, -6.3, -6.9, -7.4], "HSE06-D3(BJ)": [-4.9, -5.9, -6.6, -7.1], "ωB97M-V": [-4.4, -5.5, -6.3, -6.8], "spread": [1.8, 1.5, 1.2, 1.1]}}, "reactions": [{"equation": "Ru(dmpd)* + H₂ → RuH* + Hdmpd", "note": "By r²SCAN+rVV10 at 150 °C its product mostly falls back, so its rate rests on the assumed further step, and would be higher if that is quicker.", "vibrations": "calculated", "over_its_transition_state_from_the_bound_molecule": {"log10_prefactor_per_second_at_250_C": 12.5, "arrhenius_activation_energy_eV_at_250_C": {"r²SCAN+rVV10": 0.25, "rev-vdW-DF2": 0.26, "optB88-vdW": 0.3, "HSE06-D3(BJ)": 0.33, "ωB97M-V": 0.4}, "log10_rate_constant_per_second": {"r²SCAN+rVV10": [9.6, 10.2, 10.6, 10.8], "rev-vdW-DF2": [9.5, 10.1, 10.5, 10.7], "optB88-vdW": [8.9, 9.6, 10.1, 10.4], "HSE06-D3(BJ)": [8.6, 9.4, 9.9, 10.3], "ωB97M-V": [7.7, 8.6, 9.3, 9.7], "spread": [1.9, 1.6, 1.3, 1.1]}}, "log10_reverse_rate_constant_per_second": {"r²SCAN+rVV10": [11.8, 12.1, 12.3, 12.4], "rev-vdW-DF2": [12.2, 12.4, 12.6, 12.7], "optB88-vdW": [11.9, 12.2, 12.4, 12.5], "HSE06-D3(BJ)": [11.3, 11.7, 11.9, 12.1], "ωB97M-V": [11.2, 11.6, 11.9, 12.1], "spread": [1.0, 0.8, 0.7, 0.6]}, "desorption_of_its_by_product": {"log10_prefactor_per_second_at_250_C": 20.9, "arrhenius_activation_energy_eV_at_250_C": {"r²SCAN+rVV10": 3.46, "rev-vdW-DF2": 3.58, "optB88-vdW": 3.55, "HSE06-D3(BJ)": 3.12, "ωB97M-V": 3.0}, "log10_rate_constant_per_second": {"r²SCAN+rVV10": [-20.3, -12.4, -7.1, -3.2], "rev-vdW-DF2": [-21.8, -13.6, -8.1, -4.1], "optB88-vdW": [-21.3, -13.3, -7.8, -3.8], "HSE06-D3(BJ)": [-16.3, -9.1, -4.3, -0.9], "ωB97M-V": [-14.9, -8.0, -3.4, 0.0], "spread": [6.9, 5.6, 4.7, 4.1]}}, "log10_rate_of_first_reaching_its_product_per_site_per_second": {"r²SCAN+rVV10": [4.6, 4.2, 3.9, 3.7], "rev-vdW-DF2": [3.3, 3.1, 2.9, 2.8], "optB88-vdW": [3.6, 3.3, 3.2, 3.0], "HSE06-D3(BJ)": [3.7, 3.5, 3.3, 3.1], "ωB97M-V": [3.4, 3.1, 3.0, 2.9], "spread": [1.3, 1.1, 1.0, 0.9]}, "log10_rate_per_site_per_second_if_it_were_the_only_reaction": {"r²SCAN+rVV10": [-7.1, -7.8, -8.4, -8.8], "rev-vdW-DF2": [-8.9, -9.3, -9.6, -9.8], "optB88-vdW": [-8.3, -8.8, -9.2, -9.5], "HSE06-D3(BJ)": [-7.5, -8.2, -8.7, -9.0], "ωB97M-V": [-7.8, -8.5, -8.9, -8.9], "spread": [1.8, 1.5, 1.2, 1.0]}}, {"equation": "Ru(dmpd)* + H₂ → RuH(dmpd)* + H*, with that H on an atom that held the fragment", "note": "By r²SCAN+rVV10 at 150 °C its product mostly falls back, so its rate rests on the assumed further step, and would be higher if that is quicker.", "vibrations": "calculated", "over_its_transition_state_from_the_bound_molecule": {"log10_prefactor_per_second_at_250_C": 12.9, "log10_rate_constant_per_second": {"r²SCAN+rVV10": [1.5, 3.7, 5.2, 6.2], "rev-vdW-DF2": [1.6, 3.8, 5.2, 6.3], "optB88-vdW": [0.1, 2.6, 4.2, 5.4], "HSE06-D3(BJ)": [1.9, 4.0, 5.4, 6.4], "ωB97M-V": [0.7, 3.0, 4.6, 5.8], "spread": [1.8, 1.4, 1.2, 1.0]}}, "log10_rate_per_site_per_second_if_it_were_the_only_reaction": {"r²SCAN+rVV10": [-16.4, -15.2, -14.5, -13.9], "rev-vdW-DF2": [-18.0, -16.5, -15.6, -14.8], "optB88-vdW": [-18.3, -16.8, -15.8, -15.0], "HSE06-D3(BJ)": [-15.6, -14.6, -13.9, -13.5], "ωB97M-V": [-14.9, -14.0, -13.4, -13.0], "spread": [3.4, 2.8, 2.4, 2.0]}}]}, "run_times": ["r²SCAN+rVV10 relaxation, with the learned potential PET-MAD choosing the steps, 11 runs (110 to 129 atoms): 110 to 1,255 s each on 16 vCPUs (AMD EPYC, Intel Xeon).", "r²SCAN+rVV10 single point, with a search for lower electronic states, 17 runs (110 to 129 atoms): 107 to 340 s each on 16 vCPUs (AMD EPYC, Intel Xeon).", "r²SCAN+rVV10 relaxation of a molecule in the DFT code, with the learned potential PET-MAD choosing the steps, 2 runs (2 to 19 atoms): 13 to 39 s each on 8 vCPUs (AMD EPYC).", "r²SCAN+rVV10 single point of a molecule in the DFT code, with a search for lower electronic states, 2 runs (2 to 19 atoms): 18 to 68 s each on 8 vCPUs (AMD EPYC).", "search for the step's paths with the learned potential PET-MAD and D3(BJ), 2 runs (129 atoms): 2,471 to 6,976 s each on 16 vCPUs (AMD EPYC, Intel Xeon).", "first guesses at the step's saddles with the learned potential PET-MAD and D3(BJ), 2 runs (129 atoms): 429 to 600 s each on 16 vCPUs (AMD EPYC, Intel Xeon).", "searches for saddles and their ends with a learned potential, and not DFT, 6 runs (129 atoms): 10 to 594 s each on one shared H100.", "turning groups about their bonds, with no energies, 2 runs: 2 s each on 4 vCPUs (AMD EPYC).", "checks of the proposed structures with the learned potential PET-MAD and D3(BJ), 2 runs (129 atoms): 402 to 558 s each on 8 vCPUs (AMD EPYC).", "r²SCAN+rVV10 search for saddles and their ends in the DFT code, with the learned potential PET-MAD choosing the steps, 2 runs (129 atoms): 484 to 899 s each on 32 vCPUs (AMD EPYC, Intel Xeon).", "anneals by molecular dynamics, and relaxations with a learned potential, and not DFT, 2 runs (110 to 129 atoms): 59 to 70 s each on one shared H100.", "rev-vdW-DF2 single point of a molecule in the DFT code, with a search for lower electronic states, 2 runs (2 to 19 atoms): 10 to 105 s each on 8 vCPUs (AMD EPYC, Intel Xeon).", "optB88-vdW single point of a molecule in the DFT code, with a search for lower electronic states, 2 runs (2 to 19 atoms): 10 to 116 s each on 8 vCPUs (AMD EPYC, Intel Xeon).", "HSE06-D3(BJ) single point of a molecule in the DFT code, with a search for lower electronic states (2 atoms): 9 s on 8 vCPUs (AMD EPYC).", "ωB97M-V single point of a molecule in the DFT code, with a search for lower electronic states (2 atoms): 25 s on 8 vCPUs (AMD EPYC).", "rev-vdW-DF2 single point, with a search for lower electronic states, 2 runs (110 to 127 atoms): 41 to 376 s each on 16 vCPUs (AMD EPYC, Intel Xeon).", "optB88-vdW single point, with a search for lower electronic states, 2 runs (110 to 127 atoms): 52 to 109 s each on 16 vCPUs (AMD EPYC).", "HSE06-D3(BJ) single point, with a search for lower electronic states, 2 runs (110 to 127 atoms): 254 to 1,386 s each on 16 vCPUs (Intel Xeon).", "ωB97M-V single point, with a search for lower electronic states, 2 runs (110 to 127 atoms): 2,961 to 4,108 s each on 16 vCPUs (Intel Xeon).", "rev-vdW-DF2 single points on 3 structures in the DFT code, with a search for lower electronic states (129 atoms): 114 s on 16 vCPUs (AMD EPYC).", "optB88-vdW single points on 3 structures in the DFT code, with a search for lower electronic states (129 atoms): 416 s on 16 vCPUs (Intel Xeon).", "HSE06-D3(BJ) single points on 3 structures in the DFT code, with a search for lower electronic states (129 atoms): 895 s on 16 vCPUs (Intel Xeon).", "ωB97M-V single points on 3 structures in the DFT code, with a search for lower electronic states (129 atoms): 5,907 s on 16 vCPUs (AMD EPYC).", "HSE06-D3(BJ) single point of a molecule in the DFT code, with a search for lower electronic states (19 atoms): 104 s on 16 vCPUs (Intel Xeon).", "ωB97M-V single point of a molecule in the DFT code, with a search for lower electronic states (19 atoms): 455 s on 16 vCPUs (Intel Xeon).", "rev-vdW-DF2 single points on 4 structures in the DFT code, with a search for lower electronic states (129 atoms): 828 s on 16 vCPUs (Intel Xeon).", "optB88-vdW single points on 4 structures in the DFT code, with a search for lower electronic states (129 atoms): 561 s on 16 vCPUs (Intel Xeon).", "HSE06-D3(BJ) single points on 4 structures in the DFT code, with a search for lower electronic states (129 atoms): 3,803 s on 16 vCPUs (Intel Xeon).", "ωB97M-V single points on 4 structures in the DFT code, with a search for lower electronic states (129 atoms): 8,273 s on 16 vCPUs (Intel Xeon).", "r²SCAN+rVV10 force constants by finite differences in the DFT code, 12 runs (110 to 129 atoms): 136 to 1,888 s each on 16 vCPUs (AMD EPYC, Intel Xeon).", "r²SCAN+rVV10 force constants by finite differences in the DFT code, 2 runs (2 to 19 atoms): 25 to 760 s each on 8 vCPUs (AMD EPYC)."]}